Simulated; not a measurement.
{"formula": "Tl2RhCl6", "space_group": "R-3", "property": "orbital make-up of the electronic states", "method": {"name": "r²SCAN+rVV10, with Löwdin's projections of the states", "program": "our DFT code", "known_error": "In our tests on 61 crystals, our DFT code and VASP agreed within 0.05 eV on a centre and 1 point on a share nine times in ten, but another choice of orbitals often changes a share by 10 to 60% of itself, and typically moves a centre by 0.1 eV, or by 0.3 for an early metal's d and 0.7 for a metal's p."}, "notes": ["Our DFT code projects the states on free atoms' orbitals, made orthogonal by Löwdin's method, and our own script averages over energy, so counts and shares are approximate.", "A shell's centre is the mean energy of the middle 80% of its filled states, over all its element's atoms, and its marks are the means around their 10% and 90% points. Its count includes its share of the bonds, so a formally empty shell has one too.", "Energies are from the Fermi level, and states are counted down to −12 eV, or −17 for Tl 6s, Tl 6p and Cl 3p. A shell may have gaps between its marks, so its centre is a mean and needn't be a level. Weight in a distant band can pull a mark far out, and the centre too.", "Densities of states are of both spins, and are converged to about 5%, except beside narrow peaks and in dips. Those at the Fermi level are averaged over about 0.1 eV, so beside a steep edge they take in its tail.", "The rest of the states lies in shells that aren't named, such as most elements' outer s, or in no orbital, as between the atoms. Most metals' empty p shells aren't projected on, so their neighbours' counts and shares take in part of that weight.", "These states are calculated without spin–orbit coupling, which would split Tl 6p.", "The remaining notes are on the crystal's structure and ground state.", "Without a U, r²SCAN+rVV10 can turn an insulating oxide or halide with moments into a metal.", "The magnetic orders were compared without spin–orbit coupling, which is strong on Rh, and can change which is lowest.", "r²SCAN+rVV10 can give a metal moments that are too large, or that the real one lacks, and can choose the wrong order."], "structure": {"cell": {"a": 6.811, "c": 16.365}, "sites": [["Tl", "6c", 0, 0, 0.2532], ["Rh", "3a", 0, 0, 0], ["Cl", "18f", 0.0143, 0.4733, 0.7479]], "relaxed_in": "r²SCAN+rVV10", "starting_structure": "a calculated one, made by putting other elements into a structure from the Materials Project or the Crystallography Open Database and relaxing it with the learned potential PET-OMat"}, "values": {"filled_shells": {"Tl 6s": {"electrons_per_atom": 1.9, "centre_eV": -3.14, "lower_mark_eV": -5.1, "upper_mark_eV": -0.5}, "Tl 6p": {"electrons_per_atom": 0.8, "centre_eV": null, "lower_mark_eV": null, "upper_mark_eV": -0.9}, "Rh 4d": {"electrons_per_atom": 7.4, "centre_eV": -2.78, "lower_mark_eV": -4.8, "upper_mark_eV": -0.3}, "Cl 3p": {"electrons_per_atom": 5.3, "centre_eV": -2.39, "lower_mark_eV": -4.6, "upper_mark_eV": -0.8}}, "states_at_the_fermi_level_per_eV_per_atom": 0.54, "mean_states_per_eV_per_atom_in_ranges_from_the_fermi_level": {"−1.5 to 0 eV": 1.16, "−0.3 to 0 eV": 0.87, "0 to 0.3 eV": 0.37, "0 to 1.5 eV": 0.074}, "shares_at_the_fermi_level_percent": {"Cl 3p": 47, "Rh 4d": 38, "Tl 6s": 13, "Tl 6p": 1, "the rest": 1}, "states_at_the_fermi_level_per_eV_per_atom_of_its_element": {"Tl 6s": 0.31, "Tl 6p": 0.034, "Rh 4d": 1.85, "Cl 3p": 0.39}}, "ground_state": {"method": "r²SCAN+rVV10", "program": "our DFT code", "energy_above_hull_meV_per_atom": 23, "magnetic_order": "ferromagnetic"}, "notes_on_the_results": {"notes": ["Part of Tl 6p lies far down, among the s bands, which pull its lower mark down to −15.0 eV, and can pull its centre too, which comes out at −5.55 eV, so neither is given as a value.", "Within 1.5 eV of the Fermi level the density of states, per eV and atom and averaged over about 0.1 eV, is highest (2.06) at −1.30 eV. It stays above half of that from −1.63 to −0.83 eV, which reaches beyond those 1.5 eV. Unaveraged, it is under 0.002, as in a gap or a very light band, from about +0.33 to +1.68 eV."]}, "run_times": {"this_property": ["Our DFT code, r²SCAN+rVV10 single point with density of states (9 atoms, 7×7×7 k-mesh, 12×12×12 k-mesh for the density of states, spin-polarised): 92 s on 16 vCPUs (Intel Xeon)."]}}